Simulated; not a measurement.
{"formula": "LaY3Co", "space_group": "C2/m", "property": "electric field gradients and quadrupole couplings", "method": {"name": "r²SCAN", "program": "dft", "known_error": "In our tests on 74 crystals, none a known magnet or with a U, 83 quadrupole couplings lay typically 10% from the measured ones, but small ones can be far off, and in four salts with nearly degenerate d orbitals Fe's Mössbauer splittings were mostly 1.6 to 3 times too large."}, "notes": ["The gradients are for atoms at rest. Vzz is the tensor's principal value of largest size. A coupling is the size of eQVzz/h, for the isotope's tabulated quadrupole moment Q (Stone, IAEA, INDC(NDS)-0833, 2021). A site's number counts its element's sites in the structure's order.", "The gradients are those of the magnetic state, whose order, uneven filling of the orbitals or slight distortion can give a site a gradient or an asymmetry that the structure's symmetry forbids. Where it makes a site's atoms differ, the largest is given. An NQR line leaves out the hyperfine field of that order, which would split it.", "The remaining notes are on the crystal's structure and ground state.", "r²SCAN puts the magnetic metals Cr, Fe and Co too low in energy beside many of their compounds, so one that has been made can seem unstable, most of all where that element is among its competing phases."], "caution": "Some of these results are doubtful; see the notes after them.", "structure": {"cell": {"a": 11.608, "b": 8.499, "c": 8.315, "beta": 133.65}, "sites": [["La", "4i", 0.0329, 0, 0.3198], ["Y", "4i", 0.4534, 0, 0.7518], ["Y", "8j", 0.2487, 0.2959, 0.7928], ["Co", "4i", 0.2456, 0, 0.8911]], "relaxed_in": "r²SCAN", "starting_structure": "a calculated one from the Alexandria database"}, "values": {"sites": {"La": {"Vzz_1e21_V_per_m2": 19.8, "asymmetry": 0.12, "isotope": "139La", "quadrupole_coupling_size_MHz": 98.6, "highest_NQR_line_MHz": 21.1}, "Y1": {"Vzz_1e21_V_per_m2": -2.41, "asymmetry": 0.31}, "Y2": {"Vzz_1e21_V_per_m2": 3.92, "asymmetry": 0.67}, "Co": {"Vzz_1e21_V_per_m2": -12.3, "asymmetry": 0.79, "Vzz_axis": "along c", "isotope": "59Co", "quadrupole_coupling_size_MHz": 125, "highest_NQR_line_MHz": 24.9}}}, "ground_state": {"method": "r²SCAN", "program": "dft", "energy_above_hull_meV_per_atom": 14, "magnetic_order": "ferromagnetic", "kind_of_order_is_decided_in_this_method": false}, "notes_on_the_results": {"notes": ["By Löwdin's projections, Co's d orbitals hold 8.00 electrons, and dxy + dx²−y² − (dxz + dyz)/2 − dz² is −0.05, with z along the axis of Vzz. These counts move charge from anions to cations, so they compare only between sites with like neighbours, and to about 0.03 electron. A positive imbalance makes Vzz more positive, but uneven p orbitals, which aren't counted, often outweigh it.", "At La, Y1 and Y2, a coarser mesh of k-points may change the gradient by up to a quarter, or by 0.04 × 10²¹ V/m² where it is small.", "The remaining notes are on the crystal's structure and ground state.", "The magnetic order is undecided, since a rougher run with opposed spins, which are slight within the atomic spheres, ended near or below parallel spins and wasn't followed up. DFT often gives a metal weak moments that the real one lacks, so this one's may not be real."]}, "run_times": {"this_property": ["r²SCAN single point with electric field gradients, 2 runs (10 atoms, spin-polarised): 1.7 min (9×9×9 k-mesh) and 3.1 min (1,372 k-points) on 16 vCPUs (AMD EPYC).", "r²SCAN single point (10 atoms, 288 k-points, spin-polarised): 86 s on 16 vCPUs (AMD EPYC).", "Together these used 99 vCPU-minutes."]}}